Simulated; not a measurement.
{"formula": "Ba2NdSbO6", "space_group": "R-3", "property": "point defect", "of": {"defect": "N on O's site"}, "method": {"name": "HSE06 supercell at one k-point, with the atoms held where r²SCAN left them after a search in PBEsol, and corrected for its size", "program": "VASP 6.6.1, with our DFT code for the band gap and the permittivities, and pydefect 0.10.1 for the correction"}, "notes": ["Charges from +3 to −1 were calculated, in a supercell of 60 atoms whose images lie 10.5 Å apart. There, at one mean-value k-point, away from Γ, VASP relaxed 17 defect structures with PBEsol, and then, with r²SCAN, the best at each charge that the defect held. A relaxation stops, often at its first step in the second functional, once it is predicted to gain under 4 meV more in the first or 8 meV in the second, and that gain is counted. One that runs out of steps may have up to 50 meV left. The size correction (after Kumagai and Oba) uses a static permittivity of 21 to 26 by axis.", "Only the nearest neighbours are listed, so longer bonds may be left out.", "The remaining notes are on the crystal's structure and ground state.", "Nd is calculated as trivalent, with its 4f electrons held in the core, so their moment and levels are left out. Its PAW file is pslibrary's, regenerated with an added f projector that was set by agreement with VASP.", "The gap in r²SCAN is usually too narrow, but the 4f levels that are left out, above all Pr's and Tb's, can really lie inside a wide gap, and make the real one narrower still.", "The ground state's values with spin–orbit coupling are our DFT code's without it, plus the changes that VASP finds in r²SCAN, since our DFT code can't add it with our PAW files that hold 4f electrons in the core."], "caution": "Some of these results are doubtful; see the notes after them.", "values": {"host_band_gap_eV": 5.73, "stable_charges": [3, 2, 0, -1], "transition_levels": [{"charges": "+3/+2", "above_valence_band_eV": 0.38, "below_conduction_band_eV": 5.35}, {"charges": "+2/0", "above_valence_band_eV": 1.55, "below_conduction_band_eV": 4.17}, {"charges": "0/-1", "above_valence_band_eV": 2.25, "below_conduction_band_eV": 3.48}]}, "structure": {"cell": {"a": 6.087, "c": 14.798}, "sites": [["Ba", "6c", 0, 0, 0.251], ["Nd", "3a", 0, 0, 0], ["Sb", "3b", 0, 0, 0.5], ["O", "18f", 0.0273, 0.4727, 0.2443]], "relaxed_in": "r²SCAN", "starting_structure": "a calculated one from the Materials Project"}, "ground_state": {"method": "r²SCAN", "program": "our DFT code", "energy_above_hull_meV_per_atom": 0, "magnetic_order_without_4f_moments": "none"}, "notes_on_the_results": {"notes": ["VASP then ran HSE06 on five of the defect's structures and on the perfect cell, with the atoms held. Those are the states that were stable in r²SCAN or might become so, and the hybrid hasn't tested any other charge. The valence-band top is the perfect cell's highest level, moved by r²SCAN's step from its k-point to the true top, and the gap of 5.7 eV is HSE06's by our DFT code. These values leave out spin–orbit coupling, which hardly changes the ground state's gap. The 4f electrons of Nd are held in the core, so any band edge, level or trapping that they would bring is left out.", "As the Fermi level rises through the gap, the defect's charge goes from +3 to +2, then 0, then −1. (+3/+2) lies 0.38 eV above the valence-band top and 5.35 eV below the conduction-band bottom. (+2/0) lies 1.55 eV above the valence-band top and 4.17 eV below the conduction-band bottom. It takes more than one electron at once (negative U), and there the charge +1 lies 0.13 eV higher. (0/−1) lies 2.25 eV above the valence-band top and 3.48 eV below the conduction-band bottom.", "Counting from the valence-band top, the study from r²SCAN's energies, in the same gap, has (+3/+2) at 0.42 eV; (+2/+1) at 1.41 eV; (+1/0) at 1.46 eV; (0/−1) at 2.32 eV.", "At a charge of −1, it has 1 Sb at 1.99 Å, 1 Nd at 2.27 Å and 1 Ba at 2.84 Å, where O had 1 Sb at 2.00 Å, 1 Nd at 2.33 Å and 1 Ba at 2.80 Å. At a charge of 0, with one unpaired electron and 80% of the atoms' spin on one N, it has 1 Sb at 2.03 Å, 1 Nd at 2.39 Å and 1 Ba at 2.86 Å, where O had 1 Sb at 2.00 Å, 1 Nd at 2.33 Å and 1 Ba at 2.80 Å. At a charge of +2, with one unpaired electron and 89% of the atoms' spin on one N and one O, it has 1 O at 1.35 Å and 1 Sb at 2.06 Å, where O had 1 Sb at 2.00 Å, 1 Nd at 2.33 Å and 1 Ba at 2.80 Å (of which 1 Ba is now 3.80 Å away and 1 Nd is now 2.76 Å away), and lies 1.0 Å off the site, and one O atom has moved 0.8 Å off its site. At a charge of +3, it has 1 O at 1.26 Å and 1 Sb at 2.09 Å, where O had 1 Sb at 2.00 Å, 1 Nd at 2.33 Å and 1 Ba at 2.80 Å (of which 1 Ba is now 3.76 Å away and 1 Nd is now 2.96 Å away), and lies 1.1 Å off the site, and one O atom has moved 0.9 Å off its site.", "In the study in r²SCAN, the last hole at a charge of +3 is bound hardly more deeply, if at all, than one that traps itself in the perfect crystal, which gains 0.48 eV with its self-interaction avoided. So it may belong or pass to the host, and that charge may not be stable. HSE06 often makes so wide a gap too narrow, by a few tenths of an eV or, in the widest, by over 2 eV, so levels may lie further from one edge or both than is given, and one just inside the true gap may be missed."], "on_the_method": {"known_error": "Only two deep acceptors' levels were checked, which were 0.06 and 0.13 eV deeper than measured."}}, "run_times": {"this_property": ["Our DFT code, r²SCAN single point (10 atoms, 4×4×4 k-mesh): 4 s on 4 vCPUs (AMD EPYC).", "Our DFT code, HSE06 single point with band energies (10 atoms, 3×3×3 k-mesh, bands at 1 k-point): 17 s on 16 vCPUs (Intel Xeon).", "Our DFT code, r²SCAN single point with band energies (10 atoms, 5×5×5 k-mesh, bands at 4 k-points): 8 s on 4 vCPUs (Intel Xeon).", "Our DFT code, r²SCAN DFPT Γ-point phonons, permittivity and Born charges with their ground state (10 atoms, 4×4×4 k-mesh, 4×4×4 k-mesh for the field's response in a reduced basis, 8×8×8 k-mesh for the sum of the electric susceptibility): 2.8 min on 16 vCPUs (AMD EPYC).", "pydefect, finite-size charge corrections, 23 runs: 1 to 3 s each on 4 vCPUs (AMD EPYC), summing to 52 s.", "Its runs, timed or not, include those on the perfect crystal, and the semilocal search for the defect's structures."]}}